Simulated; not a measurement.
{"formula": "InP", "space_group": "F-43m", "property": "point defect", "of": {"defect": "interstitial H"}, "method": {"name": "HSE06 supercell at one k-point, with the atoms relaxed from where r²SCAN+rVV10 left them after a search in PBEsol, and corrected for its size, with r²SCAN+rVV10's changes of energy in a larger supercell of 128 atoms", "program": "VASP 6.6.1, with our DFT code for the band gap and the permittivities, and pydefect 0.10.1 for the correction", "known_error": "Hydrogen's levels were 0.09 eV from measured ones on average in eight semiconductors; those tests had no larger supercell and no relaxation in the hybrid."}, "notes": ["Charges from +1 to −1 were calculated, in a supercell of 54 atoms whose images lie 12.5 Å apart. There, at one mean-value k-point, away from Γ, VASP relaxed twelve defect structures with PBEsol, and then, with r²SCAN+rVV10, the best at each charge that the defect held. A relaxation stops, often at its first step in the second functional, once it is predicted to gain under 4 meV more in the first or 8 meV in the second, and that gain is counted. One that runs out of steps may have up to 50 meV left. The size correction (after Kumagai and Oba) uses a static permittivity of 12.5.", "VASP then relaxed the perfect cell and four of the defect's structures in HSE06, on the same lattice but without dispersion forces. The perfect cell's atoms hardly moved. The valence-band top is the perfect cell's highest level, moved by r²SCAN's step from its k-point to the true top, and the gap of 1.4 eV is HSE06's by our DFT code.", "Only the nearest neighbours are listed, so longer bonds may be left out."], "caution": "The crystal's structure or ground state is in some doubt; see the notes after the results.", "structure": {"cell": {"a": 5.886}, "sites": [["In", "4a", 0, 0, 0], ["P", "4c", 0.25, 0.25, 0.25]], "relaxed_in": "r²SCAN+rVV10", "starting_structure": "a measured one from the Crystallography Open Database"}, "values": {"host_band_gap_eV": 1.42}, "ground_state": {"method": "r²SCAN+rVV10", "program": "our DFT code", "energy_above_hull_meV_per_atom": 0, "magnetic_order": "none"}, "notes_on_the_results": {"notes": ["With r²SCAN+rVV10, VASP also relaxed the states that are stable or nearly so in a larger supercell, of 128 atoms whose images lie 16.6 Å apart, and corrected them likewise. That changed their energies by +0.05 eV at +1, +0.07 eV at 0 and −0.02 eV at −1. HSE06 wasn't run in that cell, and its energies at those charges are given the same changes.", "As the Fermi level rises through the gap, the defect's charge goes from +1 to −1. (+1/−1) lies 1.23 eV above the valence-band top and 0.18 eV below the conduction-band bottom. It takes more than one electron at once (negative U), and there the charge 0 lies 0.18 eV higher by a hydrogen-like estimate.", "Counting from the valence-band top, the study from r²SCAN+rVV10's energies, in the same gap, has (+1/−1) at 1.11 eV.", "At a charge of +1, it has 1 P at 1.43 Å. At a charge of −1, it has 3 In at 2.10 to 2.53 Å.", "The defect's own relaxation in HSE06 gained 0.02 eV at +1, 0.01 eV at 0 and 0.01 eV at −1.", "From H₂ gas at 1000 K and 1 bar, whatever else that would form, H⁺ costs 1.07 eV with the Fermi level at the valence-band top.", "The remaining notes are on the crystal's structure and ground state.", "At its size, the gap in r²SCAN+rVV10 is typically 20 to 40% too narrow, by our tests, and can be under half the real one."]}, "run_times": {"this_property": ["Our DFT code, r²SCAN single point, 2 runs (2 atoms): 2 s (6×6×6 k-mesh) and 3 s (9×9×9 k-mesh) on 4 vCPUs (Intel Xeon).", "Our DFT code, r²SCAN single point with band energies, 3 runs (2 atoms): from 4 s (7×7×7 k-mesh, bands at 4 k-points) to 7 s (6×6×6 k-mesh, bands at 45 k-points) on 4 vCPUs, summing to 17 s.", "Our DFT code, HSE06 single point with band energies (2 atoms, 7×7×7 k-mesh, bands at 2 k-points): 11 s on 16 vCPUs (AMD EPYC).", "Our DFT code, r²SCAN DFPT Γ-point phonons, permittivity and Born charges with their ground state (2 atoms, 432 k-points, 2,000-point k-mesh for the density and further k-points of its own for the field's response): 14 s on 4 vCPUs (AMD EPYC).", "pydefect, finite-size charge corrections, 23 runs: 2 to 3 s each on 4 vCPUs, summing to 50 s.", "Its runs, timed or not, include those on the perfect crystal, and the semilocal search for the defect's structures."]}}